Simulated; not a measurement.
{"formula": "Tl2PdF4", "space_group": "I4/mmm", "property": "relaxed structure and formation energy", "method": {"name": "r²SCAN", "program": "our DFT code", "known_error": "On oxides and halides in our tests, it missed measured formation enthalpies by 0.07 eV per atom and volumes by 1% on average. Its competing phases and elements may have used any of our builds. Put on one zero, their energies agreed within 0.13 meV per atom in nine of ten, but about one magnetic run in fifty ended in another state."}, "notes": ["A learned potential took the relaxation's first steps, and DFT finished it. No distortion of lower symmetry was looked for, except any that an order of spins or orbitals brings, so the crystal may be unstable against one.", "The values with spin–orbit coupling rest on a further run, with no atom moved and the spins started along c. All the others leave it out. In our tests on six compounds, our DFT code and VASP differed by 0.01 eV per atom on average in the coupling's effect on the formation energy.", "The hull is built from a list of measured and predicted phases of these elements, in the same method. Most of those were relaxed by a learned potential and then loosely by DFT, which in a few left the potential's cell as it was.", "In our tests the cohesive energies of 22 transition metals missed by 0.4 eV per atom on average, and a compound carries its elements' errors in proportion.", "Without spin–orbit coupling, which lowers free atoms of Tl, Pb, Bi and Po, the cohesive energy is too high.", "A label such as F1 counts that element's sites, in the structure's order.", "The formation energy is relative to hcp Tl, fcc Pd (ferromagnetic in r²SCAN, unlike the real metal; the moments lower that metal by about 10 meV per Pd atom) and F₂ molecules.", "Its gap is called direct or indirect in the zone of the magnetic cell, which is twice as large as the crystal's primitive cell and folds its bands.", "r²SCAN can choose the wrong magnetic order, or give one to a crystal that really has none."], "caution": "Some of these results are doubtful; see the notes after them.", "structure": {"cell": {"a": 4.296, "c": 13.685}, "sites": [["Tl", "4e", 0, 0, 0.3529], ["Pd", "2a", 0, 0, 0], ["F", "4c", 0, 0.5, 0], ["F", "4e", 0, 0, 0.1578]], "relaxed_in": "r²SCAN", "before_relaxation": {"source": "a guess, made by putting other elements into another crystal's structure, and relaxing or resizing it with learned potentials", "space_group": "I4/mmm", "cell": {"a": 4.336, "c": 13.449}, "sites": [["Tl", "4e", 0, 0, 0.3571], ["Pd", "2a", 0, 0, 0], ["F", "4c", 0, 0.5, 0], ["F", "4e", 0, 0, 0.1524]]}}, "values": {"formation_energy_eV_per_atom": -1.72, "energy_above_hull_meV_per_atom": 26, "cohesive_energy_eV_per_atom": 3.4, "band_gap_eV": 1.8, "gap_is_direct": false, "least_direct_gap_eV": 1.97, "density_g_per_cm3": 7.77, "volume_Å3_per_atom": 18.04, "magnetic_order": "antiferromagnetic", "kind_of_order_is_decided_in_this_method": true, "net_moment_μB_per_formula_unit": 0.0, "formation_energy_with_spin_orbit_eV_per_atom": -1.664, "band_gap_with_spin_orbit_eV": 1.73, "dimensions_of_bonding": 3, "is_polar": false, "nearest_neighbours_Å": {"Pd–F": 2.15, "Tl–F": 2.67}, "neighbours": {"Tl": "9 F (1 at 2.67, 4 at 2.94 and 4 at 3.04 Å)", "Pd": "6 F (4 at 2.15 and 2 at 2.16 Å) [PdF₆ octahedron]", "F1": "2 Pd at 2.15 Å (180° apart) and 4 Tl at 2.94 Å", "F2": "1 Pd at 2.16 Å and 5 Tl (1 at 2.67 and 4 at 3.04 Å)"}, "shortest_distances_of_other_pairs_Å": {"Tl–Pd": 3.64}, "lowest_mixture_of_other_formulas": [{"formula": "Tl3F5", "space_group": "Pnma", "share_of_atoms": 0.571, "formation_energy_eV_per_atom": -2.007, "structure_is_from": "Alexandria"}, {"formula": "TlPdF3", "space_group": "Pm-3m", "share_of_atoms": 0.357, "formation_energy_eV_per_atom": -1.678, "structure_is_from": "the Materials Project"}, {"formula": "Pd", "share_of_atoms": 0.071}], "energy_above_that_mixture_meV_per_atom": 26}, "notes_on_the_results": {"notes": ["Through its 9 F, Tl shares faces with 5 Tl and 4 Pd, edges with 4 Tl, and corners with 8 Tl and 1 Pd. Through its 6 F, Pd shares faces with 8 Tl, and corners with 2 Tl and 4 Pd (Pd–F–Pd 180°).", "Another structure of this formula, one from Alexandria in space group P4/mmm, lies 1 meV per atom above the crystal, which counts as a tie, and its volume is about 14% larger.", "The relaxed crystal is itself among the listed phases, one built by analogy with a form of Tl₂NiF₄.", "Without a U, the gap in r²SCAN of a compound with moments on an open d shell can be several times too narrow."]}, "run_times": {"relaxation_and_ground_state": ["The learned potential PET-MAD, first guess at the structure, which DFT may not use (7 atoms): 11 s on 4 vCPUs (AMD EPYC).", "Our DFT code, r²SCAN single point, 8 runs: from 8 s (7 atoms, 72 k-points, spin-polarised) to 16 s (14 atoms, 128 k-points, spin-polarised, light settings) on 4 vCPUs (Intel Xeon), summing to 85 s.", "Our DFT code, r²SCAN single point (14 atoms, 144 k-points, spin-polarised, light settings): 6 s on 16 vCPUs (Intel Xeon).", "Our DFT code, r²SCAN relaxation, 4 runs (spin-polarised): from 11 s (14 atoms, 36 k-points, 6 steps) to 22 s (7 atoms, 288 k-points, 9 steps) on 16 vCPUs (Intel Xeon), summing to 63 s.", "Our DFT code, r²SCAN single point with band energies, 3 runs (14 atoms, 144 k-points, spin-polarised): from 11 s (bands at 35 k-points) to 22 s (bands at 64 k-points) on 16 vCPUs (Intel Xeon), summing to 48 s.", "Our DFT code, r²SCAN single point with band energies (14 atoms, 36 k-points, bands at 14 k-points, spin-polarised): 14 s on 4 vCPUs (Intel Xeon).", "Our DFT code, r²SCAN+SOC single point with band energies (14 atoms, 36 k-points, bands at 14 k-points): 22 s on 16 vCPUs (Intel Xeon).", "Together these used 44 vCPU-minutes."]}}